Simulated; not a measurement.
{"subject": "A step of wet etching: the Si–O bond of Si(C₂H₅)(CH₃)₂–OSiH₃, attacked in water by HF with H₃O⁺, with 3 further water molecules", "context": "The cluster is a free molecule that stands for one site of a silylated oxide or low-k film, with no lattice to hold it. The etchant is met in acidified HF. Clusters and etchants are crossed systematically, so this needn't be a workable etch, and one step's rate isn't a film's etch rate.", "cluster_smiles": "CC[Si:1](C)(C)[O:2][SiH3]", "etchant_smiles": "[FH:3].[OH3+]", "numbered_atoms": "1 is the centre, 2 leaves it, and 3 or an atom like it attacks. Protons on N, O, S and halogens are free to move, so the names are of the starting forms.", "total_charge": 1, "method": {"search": "A learned potential (OrbMol-v2), with a correction for the solvent that we fitted to DFT, searched at random for the complexes, intermediates and saddles, with protons passing directly or by way of the other molecules. It kept only paths on which the named etchant breaks the named bond, though a water may bind the centre too, and which leave the cluster's other bonds whole. So an attack by another of the molecules, on another bond or on a capping group may be faster. Most of that search ran on a quicker network that we taught to copy the potential, which then refined the lowest. All structures are closed shells, so no path by way of radicals, or of the solid's own electrons and holes, was searched.", "structures_and_vibrations": "B3LYP-D4 in PySCF, in a C-PCM continuum of water with SMD's radii (but at least 2 Å for metals), then converged the lowest candidates, followed each saddle downhill to both its ends by relaxations in short steps, and gave the vibrations, by differences of its forces. Its basis is def2-SVP on H to F, and def2-TZVP on heavier atoms without the main groups' f functions, with diffuse functions on N, chalcogens and halogens. Every structure, vibration and energy here is from DFT or beyond. ", "energies": "Final energies are single points by PySCF, in the def2-TZVPD basis with density fitting, in SMD's continuum of water at 25 °C, with SMD18's radii for Br and I and at least 2 Å for each metal. Elements past Kr have def2's scalar-relativistic core potentials, and there is no other relativity, no spin–orbit coupling and no counterpoise correction. The second continuum is C-PCM, with 1.2 times the van der Waals radii (1.32 Å for H, and at least 2.4 Å for metals) and no surface tensions. The values in a vacuum are on the same structures. There most ions with two or more negative charges don't bind their last electrons, which only the basis holds in. CCSD(T) is a composite estimate of its basis limit in a vacuum, with ωB97M-V's solvation energy added: Hartree–Fock in quadruple zeta, MP2's correlation extrapolated from triple and quadruple zeta (both by PySCF), and Psi4's DLPNO-CCSD(T) less its local MP2 in triple zeta, with its normal cut-offs, but for a tight one on pairs and looser ones on triples. The bases are jun-cc-pV(n+d)Z for H, B to F and Al to Cl, cc-pwCVnZ for the d block, and aug-cc-pwCVnZ less its highest diffuse shell for the heavier p block, with core potentials from Cu on. The d block's outer cores and the heavier p block's d shells are correlated, and other cores are frozen. On 14 small reactions of ours, the local approximation was 0.014 eV (0.6% of their mean size) from canonical CCSD(T) on average, and at most 0.04 eV (3%), and bound every complex a little too weakly.", "charges_and_bond_orders": "Charges, Wiberg's bond orders (both in intrinsic atomic orbitals) and frontier levels are ωB97M-V's in SMD. Atoms are numbered by their lines in that point's own structure, and angles are in degrees.", "free_energies": "A free energy adds to each method's energy the zero-point and thermal terms of a rigid rotor and harmonic oscillator, with Grimme's free-rotor entropy for soft modes, at 1 mol/L. Each state is the lowest arrangement that was found for it, with no symmetry number or entropy of conformers, so values are for one bond. Changes of conformer and of hydrogen bonds, the moves of protons away from an intermediate's centre or within the reactants' and products' complexes, and a metal's uptake of water are all taken to be fast.", "barriers_and_rates": "The barrier is the largest rise in free energy along the path, from the separate reactants, their complex, or any intermediate that is reached before that rise's top. B3LYP-D4, with estimated thermal terms, judges which minima off the path are so reached. But where such a minimum seemed deep enough to raise the barrier, and its way in lay within about 30 kJ/mol of that top, ωB97M-V at 25 °C settles it for all methods. Every method's barrier is along the path that is lowest by ωB97M-V, which needn't be its own lowest. Rates are Eyring's, with no tunnelling or recrossing. The continuum is that of pure water at 25 °C at every temperature, which is a rough stand-in for a hot or concentrated bath, and its own entropy is counted in the energy. Bringing molecules together costs a gas's entropy here, so a barrier from the separate reactants probably grows too fast with temperature, by roughly 15 kJ/mol in 100 K, and these rates give no reliable activation energy."}, "known_errors": "These calculations missed their check against measurements, in every method. On 31 measured rates of molecules in water, ωB97M-V's barriers are 13 kJ/mol (17%) off on average, which is over a hundredfold in rate. It orders 49 of 53 clearly different pairs of molecules' rates rightly, but its differences are about as far off as the measured ones are large. Against 19 etch rates of Si, Ge and their compounds, each taken as one site's barrier, it's 27 kJ/mol (30%) off, and orders only 16 of 21 clear pairs rightly, so it doesn't predict selectivities. Its 22 activation energies are 30 kJ/mol (51%) too low on average. No molecule tested an oxidation, fluoride's attack on Si, or any bond of Si or Ge but Si–O, and nothing tested HfO₂, ZrO₂, a low-k film or any III–V compound but AlN. For Si–O bonds, ωB97M-V's barriers are 13 kJ/mol (19%) too high on average for four methylsiloxanes with H₃O⁺ and OH⁻, but 30 (30%) too low against six etch rates of silica. In our own tests, three new searches in place of the one, with an earlier and less thorough way of following them up, moved 102 barriers by 4 kJ/mol (6%) on average, 13 of them by over 10, and by at most 26. Converging and vibrating the structures again in a triple-zeta basis on every atom moved 21 smaller cases' barriers by 1.2 kJ/mol (1.4%) on average, and by at most 4. The forces leave out the grid's response. Adding it, on a finer grid, moved 34 structures' free energies by 0.3 kJ/mol on average (0.4% of a typical barrier), and by at most 3.", "separate_reactants": {"about": "The zero of every level is the cluster alone at 1 mol/L, and the etchant together with its waters at 1 mol/L, each in the continuum. That leaves out the coming together of HF and H₃O⁺ from a dilute bath, whose free energy is +21 kJ/mol by ωB97M-V at 1 mol/L, from three waters round each.", "cluster": {"centre": "Si3", "centre's_charge": 1.58, "centre's_neighbours": [{"atoms": "Si3–O6", "group": "O(Si), which leaves", "length_ang": 1.673, "bond_order": 0.7, "charge": -1.01, "hydrogen_bonds_accepted": 0}, {"atoms": "Si3–C2", "group": "CH₂(C)", "length_ang": 1.872, "bond_order": 0.81, "charge": -0.71, "angle_from_the_leaving_atom": 108}, {"atoms": "Si3–C4", "group": "CH₃", "length_ang": 1.865, "bond_order": 0.83, "charge": -0.91, "angle_from_the_leaving_atom": 108}, {"atoms": "Si3–C5", "group": "CH₃", "length_ang": 1.863, "bond_order": 0.84, "charge": -0.91, "angle_from_the_leaving_atom": 106}], "highest_filled_eV": -9.858, "lowest_empty_eV": 1.042}, "etchant_with_its_waters": {"molecules": "HF + H₃O⁺ + 3 H₂O", "highest_filled_eV": -12.274, "imaginary_modes_counted_as_real_per_cm": ["30i"]}}, "mechanism": "direct: no adduct of the new group was found to lie on the path", "lowest_path_found": [{"point": "the reactants' complex", "molecules": "Si₂C₄H₁₄O + HF + H₃O⁺ + 3 H₂O", "free_energy_at_25_C_kJ_per_mol": {"ωB97M-V": 28.0, "PBE0-D3(BJ)": 25.6, "r²SCAN-D4": 30.4, "LC-ωPBE-D3(BJ)": 27.9, "ωB97M-V in C-PCM": 34.7}, "energy_without_thermal_terms_by_ωB97M-V_kJ_per_mol": -39.7, "centre": "Si3", "centre's_charge": 1.56, "centre's_neighbours": [{"atoms": "Si3–O6", "group": "O(Si), which leaves", "length_ang": 1.705, "bond_order": 0.66, "charge": -0.98, "hydrogen_bonds_accepted": 1}, {"atoms": "Si3–C2", "group": "CH₂(C)", "length_ang": 1.865, "bond_order": 0.83, "charge": -0.7, "angle_from_the_leaving_atom": 106}, {"atoms": "Si3–C4", "group": "CH₃", "length_ang": 1.863, "bond_order": 0.85, "charge": -0.91, "angle_from_the_leaving_atom": 107}, {"atoms": "Si3–C5", "group": "CH₃", "length_ang": 1.859, "bond_order": 0.85, "charge": -0.9, "angle_from_the_leaving_atom": 107}]}, {"point": "saddle 1", "what": "Between the two ends of its descents, Si3–F8 forms, Si3–O6 breaks, H27 moves from F8 to O9, H30 moves from O9 to O11 and H31 moves from O10 to O6.", "unstable_mode_per_cm": "254i", "that_mode_mostly_changes": ["F8–H27", "O9–H27", "Si3–F8"], "free_energy_at_25_C_kJ_per_mol": {"ωB97M-V": 79.4, "PBE0-D3(BJ)": 87.1, "r²SCAN-D4": 86.1, "LC-ωPBE-D3(BJ)": 84.2, "ωB97M-V in C-PCM": 81.2}, "energy_without_thermal_terms_by_ωB97M-V_kJ_per_mol": 19.1, "centre": "Si3", "centre's_charge": 1.51, "centre's_neighbours": [{"atoms": "Si3–O6", "group": "OH(Si), which leaves", "length_ang": 1.911, "bond_order": 0.41, "charge": -0.85, "hydrogen_bonds_accepted": 0}, {"atoms": "Si3–C2", "group": "CH₂(C)", "length_ang": 1.875, "bond_order": 0.85, "charge": -0.68, "angle_from_the_leaving_atom": 93}, {"atoms": "Si3–C4", "group": "CH₃", "length_ang": 1.865, "bond_order": 0.88, "charge": -0.89, "angle_from_the_leaving_atom": 94}, {"atoms": "Si3–C5", "group": "CH₃", "length_ang": 1.867, "bond_order": 0.87, "charge": -0.87, "angle_from_the_leaving_atom": 96}, {"atoms": "Si3–F8", "group": "F", "length_ang": 2.199, "bond_order": 0.2, "charge": -0.58, "hydrogen_bonds_accepted": 1, "angle_from_the_leaving_atom": 179}], "other_changing_bonds": [{"atoms": "O6–H31", "length_ang": 1.06, "bond_order": 0.59}, {"atoms": "F8–H27", "length_ang": 1.161, "bond_order": 0.39}, {"atoms": "O9–H27", "length_ang": 1.187, "bond_order": 0.44}, {"atoms": "O10–H31", "length_ang": 1.439, "bond_order": 0.24}]}, {"point": "the products' complex", "molecules": "SiC₄H₁₁F + SiH₄O + H₃O⁺ + 3 H₂O", "free_energy_at_25_C_kJ_per_mol": {"ωB97M-V": 8.4, "PBE0-D3(BJ)": 10.0, "r²SCAN-D4": 11.7, "LC-ωPBE-D3(BJ)": 13.4, "ωB97M-V in C-PCM": 12.0}, "energy_without_thermal_terms_by_ωB97M-V_kJ_per_mol": -54.8, "centre": "Si3", "centre's_charge": 1.63, "centre's_neighbours": [{"atoms": "Si3–O6", "group": "OH(Si), which leaves", "length_ang": 4.513, "bond_order": 0, "charge": -0.89, "hydrogen_bonds_accepted": 1}, {"atoms": "Si3–C2", "group": "CH₂(C)", "length_ang": 1.86, "bond_order": 0.83, "charge": -0.71}, {"atoms": "Si3–C4", "group": "CH₃", "length_ang": 1.854, "bond_order": 0.85, "charge": -0.91}, {"atoms": "Si3–C5", "group": "CH₃", "length_ang": 1.855, "bond_order": 0.85, "charge": -0.91}, {"atoms": "Si3–F8", "group": "F", "length_ang": 1.676, "bond_order": 0.57, "charge": -0.57, "hydrogen_bonds_accepted": 1}]}], "barrier": {"at_25_C_kJ_per_mol": {"ωB97M-V": 79.4, "PBE0-D3(BJ)": 87.1, "r²SCAN-D4": 86.1, "LC-ωPBE-D3(BJ)": 84.2, "ωB97M-V in C-PCM": 81.2}, "range_over_the_methods_kJ_per_mol": 7.7, "that_range_as_percent_of_ωB97M-V's_barrier": 10, "by_ωB97M-V_it_runs": "from the separate reactants to saddle 1", "its_parts_by_ωB97M-V_kJ_per_mol": {"energy_in_a_vacuum": -29.2, "the_continuum": 48.2, "zero_point_energy": 6.4, "thermal_enthalpy": 1.5, "minus_T_times_entropy": 52.5}, "the_same_rise_by_the_structures'_B3LYP-D4_kJ_per_mol": 92.6}, "rates": [{"celsius": 25, "barrier_by_ωB97M-V_kJ_per_mol": 79.4, "log10_of_the_rate_per_second_with_1_mol_per_L_of_etchant_with_its_parts_together": {"ωB97M-V": -1.1, "PBE0-D3(BJ)": -2.5, "r²SCAN-D4": -2.3, "LC-ωPBE-D3(BJ)": -2.0, "ωB97M-V in C-PCM": -1.4}}, {"celsius": 80, "barrier_by_ωB97M-V_kJ_per_mol": 89.5, "log10_of_the_rate_per_second_with_1_mol_per_L_of_etchant_with_its_parts_together": {"ωB97M-V": -0.4, "PBE0-D3(BJ)": -1.5, "r²SCAN-D4": -1.4, "LC-ωPBE-D3(BJ)": -1.1, "ωB97M-V in C-PCM": -0.6}}], "net_reaction": {"about": "That bond's reaction with the neutral reagent, between separate molecules in the continuum with no explicit water, each at 1 mol/L but for water, which is pure. Against eight measured equilibria, ωB97M-V's net reactions are 28 kJ/mol (109%) too favourable for the four in which HF replaces a borate's OH, and 6 (47%) off on average for the rest. Against the NBS tables (Wagman et al., J. Phys. Chem. Ref. Data 11, Suppl. 2, 1982), ωB97M-V in SMD hydrates a lone HF 14 kJ/mol (43%) too weakly, and a water 4 kJ/mol (16%) too strongly, which by itself makes the side with HF too high.", "smiles": "CC[Si](C)(C)O[SiH3] + F >> CC[Si](C)(C)F + O[SiH3]", "free_energy_at_25_C_kJ_per_mol": {"ωB97M-V": -35.5, "PBE0-D3(BJ)": -32.9, "r²SCAN-D4": -38.0, "LC-ωPBE-D3(BJ)": -31.9, "CCSD(T)": -32.9, "ωB97M-V in C-PCM": -32.2}, "energy_without_thermal_terms_by_ωB97M-V_kJ_per_mol": -29.7}, "starts_in_the_search": 9641, "series": ["Si(CH₃)₂R–OSiH₃, in which what changes is the group R on the centre", "Si(C₂H₅)(CH₃)₂–OSiH₃ with each etchant"], "structures_ang": {"the separate cluster": ["C -1.824 -1.480 0.449", "C -1.328 -0.058 0.755", "Si 0.481 0.246 0.380", "C 0.918 2.033 0.685", "C 1.589 -0.900 1.342", "O 0.741 -0.093 -1.238", "Si 0.178 0.217 -2.743", "H -1.691 -1.732 -0.616", "H -2.895 -1.600 0.682", "H -1.273 -2.235 1.033", "H -1.922 0.684 0.191", "H -1.488 0.182 1.823", "H 0.768 2.293 1.746", "H 1.971 2.233 0.429", "H 0.285 2.703 0.079", "H 1.465 -0.734 2.426", "H 1.354 -1.956 1.130", "H 2.649 -0.728 1.091", "H 0.632 -0.861 -3.654", "H -1.307 0.268 -2.753", "H 0.697 1.518 -3.236"], "the reactants' complex": ["C 1.001 -0.744 -1.872", "C 1.188 0.260 -0.724", "Si -0.084 1.622 -0.662", "C -0.212 2.561 -2.266", "C 0.189 2.759 0.784", "O -1.578 0.841 -0.410", "Si -3.108 1.059 -1.022", "F 2.506 -1.312 2.797", "O -1.421 -1.132 1.341", "O 2.442 -2.769 0.882", "O -0.199 -3.171 0.261", "O 0.007 -0.403 3.285", "H 1.745 -1.556 -1.826", "H 0.002 -1.210 -1.842", "H 1.104 -0.258 -2.855", "H 2.183 0.736 -0.787", "H 1.167 -0.259 0.249", "H 0.743 3.073 -2.472", "H -0.427 1.890 -3.113", "H -1.001 3.330 -2.223", "H 0.222 2.193 1.729", "H -0.618 3.505 0.857", "H 1.145 3.297 0.676", "H -3.995 0.119 -0.302", "H -3.122 0.763 -2.474", "H -3.551 2.456 -0.799", "H 2.484 -1.923 1.970", "H -1.477 -0.387 0.666", "H -0.963 -1.922 0.901", "H -0.823 -0.810 2.137", "H 2.842 -2.338 0.109", "H 1.498 -2.935 0.630", "H -0.543 -4.020 0.585", "H -0.323 -3.192 -0.704", "H 0.034 0.564 3.363", "H 0.939 -0.683 3.130"], "saddle 1": ["C -1.103 -2.307 -1.056", "C -1.042 -0.859 -0.546", "Si 0.194 -0.595 0.839", "C 0.647 -2.025 1.947", "C 0.647 1.138 1.367", "O 1.694 -0.833 -0.320", "Si 3.010 -1.896 -0.328", "F -1.522 -0.301 2.183", "O -2.958 1.473 1.633", "O 1.719 0.870 -2.148", "O -2.514 2.330 -0.778", "O 0.121 2.964 -1.414", "H -1.804 -2.404 -1.901", "H -1.439 -3.000 -0.268", "H -0.119 -2.660 -1.404", "H -2.039 -0.530 -0.222", "H -0.750 -0.184 -1.369", "H 1.617 -1.840 2.438", "H 0.726 -2.962 1.374", "H -0.105 -2.172 2.733", "H 0.806 1.164 2.456", "H 1.566 1.489 0.875", "H -0.164 1.842 1.132", "H 3.818 -1.509 -1.503", "H 3.773 -1.727 0.926", "H 2.512 -3.280 -0.454", "H -2.223 0.585 1.918", "H 0.130 3.679 -2.071", "H -2.823 2.216 2.245", "H -2.750 1.818 0.696", "H 1.695 -0.117 -1.102", "H 1.349 0.495 -2.964", "H 1.132 1.635 -1.915", "H -1.572 2.535 -0.990", "H 0.529 3.349 -0.620", "H -2.760 1.620 -1.391"], "the products' complex": ["C -0.229 2.441 -0.913", "C 0.340 1.014 -0.905", "Si -0.496 -0.202 -2.038", "C -0.624 0.369 -3.798", "C 0.183 -1.919 -1.863", "O 1.420 -1.172 1.931", "Si 2.785 -1.671 1.130", "F -2.076 -0.294 -1.487", "O 1.039 1.448 2.495", "O -2.549 -0.445 1.162", "O -1.014 -2.304 1.864", "O -1.690 1.667 2.250", "H -1.296 2.452 -0.641", "H -0.137 2.909 -1.906", "H 0.301 3.085 -0.192", "H 0.296 0.588 0.111", "H 1.411 1.023 -1.174", "H -1.115 1.353 -3.866", "H -1.192 -0.350 -4.409", "H 0.387 0.462 -4.230", "H 0.112 -2.264 -0.819", "H -0.363 -2.632 -2.502", "H 1.245 -1.938 -2.158", "H 3.002 -0.878 -0.103", "H 2.561 -3.094 0.791", "H 3.981 -1.541 2.001", "H 1.315 -0.210 2.156", "H 1.395 1.746 3.348", "H 1.467 2.012 1.830", "H -0.705 1.626 2.340", "H -1.920 -1.228 1.470", "H -2.460 -0.368 0.183", "H -1.222 -2.639 2.750", "H -0.097 -1.924 1.923", "H -1.864 2.438 1.687", "H -2.191 0.440 1.586"]}, "run_times": ["search by a learned potential (OrbMol-v2) plus a model of solvation (36 atoms): 1,164 s on 32 vCPUs (AMD EPYC).", "convergence of saddles, with the descents to their ends, by B3LYP-D4 in C-PCM water, in PySCF (36 atoms): 1,251 s on 16 vCPUs (Intel Xeon).", "relaxation of the lowest candidates by B3LYP-D4 in C-PCM water, in PySCF, 2 runs (36 atoms): 615 to 884 s each on 16 vCPUs (AMD EPYC, Intel Xeon).", "vibrations by B3LYP-D4 in C-PCM water, in PySCF, 3 runs (36 atoms): 799 to 1,244 s each on 32 vCPUs (AMD EPYC).", "search by a learned potential (OrbMol-v2) plus a model of solvation, 3 runs (15 to 21 atoms): 18 to 392 s each on 16 vCPUs (AMD EPYC, Intel Xeon).", "relaxation of the lowest candidates by B3LYP-D4 in C-PCM water, in PySCF, 5 runs (2 to 21 atoms): 12 to 348 s each on 4 vCPUs (AMD EPYC, Intel Xeon).", "vibrations by B3LYP-D4 in C-PCM water, in PySCF, 2 runs (17 to 21 atoms): 133 to 337 s each on 16 vCPUs (AMD EPYC).", "vibrations by B3LYP-D4 in C-PCM water, in PySCF, 3 runs (2 to 15 atoms): 7 to 311 s each on 4 vCPUs (AMD EPYC).", "search by a learned potential (OrbMol-v2) plus a model of solvation, 2 runs (2 to 6 atoms): 11 to 18 s each on 4 vCPUs (AMD EPYC).", "def2-TZVPD single points in PySCF, in four functionals in SMD water, and in ωB97M-V also in C-PCM and a vacuum, 3 runs (36 atoms): 807 to 869 s each on 8 vCPUs (AMD EPYC, Intel Xeon).", "def2-TZVPD single points in PySCF, in four functionals in SMD water, and in ωB97M-V also in C-PCM and a vacuum, 5 runs (2 to 21 atoms): 11 to 294 s each on 4 vCPUs (AMD EPYC, Intel Xeon)."]}